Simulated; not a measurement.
{"formula": "YBrF2", "space_group": "R-3m", "property": "one free layer's structure and bands, and the energy to peel it off the crystal", "method": {"name": "r²SCAN+rVV10, with HSE06 for the gap that is marked so", "program": "dft", "known_error": "In our tests its exfoliation energies lay within the wide scatter of measurements for three crystals and 35% under the one measurement for a fourth, the gaps of 11 monolayers were on average a fifth narrower than tunnelling spectra give on a substrate (which itself narrows them), and the ionisation energies of three dichalcogenides were within 0.15 eV of the usual values on a substrate, so that with the narrow gaps their affinities came out 0.4 to 0.6 eV too large, while wide-gap BN's ionisation energy was 1.5 eV too small. Those tests were all without HSE06."}, "notes": ["The layer's values leave out spin–orbit coupling.", "The shortest contact between the crystal's layers is Br–Br.", "The layer was relaxed with about 14 Å of vacuum between its images, keeping its symmetry, and wasn't tested for distortions or unstable vibrations. Its cell is converged to about 0.3% by its stress, with any steps made between relaxations in fixed cells.", "The space group and the ground state are the bulk crystal's, as are the sizes of the errors in the later notes, though their warnings about the method hold for the layer too.", "The remaining notes are on the crystal's structure and ground state.", "The gap of a halide in r²SCAN+rVV10 is typically 25 to 35% too narrow, by our tests."], "caution": "Some of these results are doubtful; see the notes after them.", "values": {"exfoliation_energy_meV_per_Å2": 13.2, "exfoliation_energy_meV_per_atom": 22, "layer_band_gap_eV": 5.51, "layer_gap_is_direct": true, "layer_valence_top_at": "Γ", "layer_conduction_bottom_at": "Γ", "layer_band_gap_hse06_eV": 6.27, "layer_ionisation_energy_eV": 7.99, "layer_electron_affinity_eV": 2.48, "layer_magnetic_order": "none", "layer_thickness_between_outermost_nuclei_Å": 7.26, "layer_strain_when_freed_percent": 0.0, "layer_spacing_in_the_crystal_Å": 10.43, "shortest_contact_between_layers_Å": 3.89}, "structure": {"free_layer": {"layer_group_in_its_standard_setting": "p-3m1", "cell": {"a": 3.93, "b": 3.93, "gamma": 120.0}, "columns": ["element", "x", "y", "height_Å"], "atoms": [["Y", 0.6667, 0.3333, -1.672], ["Y", 0.3333, 0.6667, 1.672], ["Br", 0.3333, 0.6667, -3.632], ["Br", 0.6667, 0.3333, 3.632], ["F", 0.0, 0.0, -1.522], ["F", 0.3333, 0.6667, -0.582], ["F", 0.6667, 0.3333, 0.582], ["F", 0.0, 0.0, 1.522]], "relaxed_in": "r²SCAN+rVV10"}, "bulk_crystal": {"cell": {"a": 3.93, "c": 31.276}, "sites": [["Y", "6c", 0, 0, 0.1132], ["Br", "6c", 0, 0, 0.2827], ["F", "6c", 0, 0, 0.1853], ["F", "6c", 0, 0, 0.4513]], "relaxed_in": "r²SCAN+rVV10", "starting_structure": "a calculated one, made by putting other elements into a structure from the Materials Project or the Crystallography Open Database and relaxing it with the learned potential PET-OMat"}}, "ground_state": {"method": "r²SCAN+rVV10", "program": "dft", "energy_above_hull_meV_per_atom": 1, "magnetic_order": "none"}, "notes_on_the_results": {"notes": ["Where the edges lie is less sure than the gap, since other valleys may come close.", "In HSE06, by the DFT code, at the same positions and without spin–orbit coupling, the layer's gap is 6.27 eV, direct or nearly so. The crystal's gap in HSE06 is 6.19 eV."]}, "run_times": {"this_property": ["r²SCAN+rVV10 single point, 6 runs (8 atoms): from 5 s (36 k-points, cell with vacuum) to 10 s (108 k-points) on 4 vCPUs (Intel Xeon), summing to 43 s.", "r²SCAN+rVV10 relaxation in a fixed cell (8 atoms, 36 k-points, cell with vacuum, 3 steps): 8 s on 4 vCPUs (Intel Xeon).", "r²SCAN+rVV10 single point with band energies, 2 runs (8 atoms, 36 k-points, cell with vacuum): 6 s (bands at 8 k-points) and 13 s (bands at 50 k-points) on 4 vCPUs (Intel Xeon).", "HSE06 single point with band energies, 2 runs (8 atoms): 13 s (49 k-points, bands at 2 k-points) and 14 s (25 k-points, bands at 4 k-points, cell with vacuum) on 16 vCPUs (Intel Xeon).", "Together these used 12 vCPU-minutes."]}}